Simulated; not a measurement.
{"formula": "KH2PO4", "space_group": "Cc", "property": "Bader charges", "method": {"name": "r²SCAN, with Bader's analysis of the density", "program": "our DFT code", "known_error": "In our tests on over 100 crystals, our DFT code's and VASP's mean charges of an element differed by 0.01 e in the median, and by about 0.3 e at most, in perchlorates, where our DFT code's match a calculation with all the electrons."}, "notes": ["Sites are numbered by element in the order of the structure's list, and are given only where an element's atoms differ by 0.05 e or more.", "A Bader charge is not an oxidation state: in a salt it's usually smaller, and in an alloy it also counts how the atoms share the space.", "Our own script averages the atoms' charges, and gives any maximum of the density on a bond between two like atoms of a non-metal or metalloid to those atoms.", "The remaining notes are on the crystal's structure and ground state.", "A real form can lie above another if it is made at high pressure or temperature. DFT can also misrank two forms, as r²SCAN puts rutile above anatase, and hcp Co above bcc.", "The gap in r²SCAN is typically 20 to 30% too narrow, by our tests."], "structure": {"cell": {"a": 12.361, "b": 8.972, "c": 14.081, "beta": 91.83}, "sites": [["K", "4a", 0, 0.1073, 0], ["K", "4a", 0.0032, 0.3934, 0.4785], ["K", "4a", 0.2346, 0.3731, 0.2387], ["K", "4a", 0.2353, 0.1131, 0.7292], ["H", "4a", 0.1099, 0.1159, 0.3555], ["H", "4a", 0.122, 0.3517, 0.8678], ["H", "4a", 0.2407, 0.3862, 0.5598], ["H", "4a", 0.2603, 0.1251, 0.0385], ["H", "4a", 0.3634, 0.1361, 0.3754], ["H", "4a", 0.3728, 0.357, 0.8514], ["H", "4a", 0.4852, 0.3326, 0.18], ["H", "4a", 0.4962, 0.1252, 0.6646], ["P", "4a", 0.2474, 0.3597, 0.9833], ["P", "4a", 0.2477, 0.1625, 0.4916], ["P", "4a", 0.478, 0.0976, 0.2315], ["P", "4a", 0.4879, 0.3871, 0.7376], ["O", "4a", 0.0254, 0.2668, 0.6746], ["O", "4a", 0.0482, 0.2227, 0.1774], ["O", "4a", 0.0619, 0.4573, 0.8041], ["O", "4a", 0.0674, 0.0392, 0.3151], ["O", "4a", 0.1646, 0.2793, 0.9117], ["O", "4a", 0.1721, 0.2264, 0.4152], ["O", "4a", 0.1888, 0.4621, 0.0495], ["O", "4a", 0.2063, 0.0243, 0.5402], ["O", "4a", 0.2732, 0.2824, 0.571], ["O", "4a", 0.3013, 0.2247, 0.0381], ["O", "4a", 0.3341, 0.4399, 0.929], ["O", "4a", 0.3621, 0.1293, 0.4486], ["O", "4a", 0.37, 0.1401, 0.2719], ["O", "4a", 0.4029, 0.2951, 0.795], ["O", "4a", 0.435, 0.4854, 0.1838], ["O", "4a", 0.4576, 0.0256, 0.6534]], "relaxed_in": "r²SCAN", "starting_structure": "a calculated one from the Materials Project"}, "values": {"mean_charges_e": {"K": 0.9, "H": 0.67, "P": 3.87, "O": -1.52}, "charges_of_unlike_sites_e": {"O1": -1.5, "O2": -1.55, "O3": -1.55, "O4": -1.49, "O5": -1.5, "O6": -1.55, "O7": -1.55, "O8": -1.55, "O9": -1.5, "O10": -1.5, "O11": -1.55, "O12": -1.5, "O13": -1.55, "O14": -1.5, "O15": -1.55, "O16": -1.49}, "mean_basin_volumes_Å3": {"K": 20.3, "H": 1.2, "P": 2.9, "O": 17.7}}, "ground_state": {"method": "r²SCAN", "program": "our DFT code", "energy_above_hull_meV_per_atom": 6, "magnetic_order": "none"}, "notes_on_the_results": {"notes": ["The remaining notes are on the crystal's structure and ground state.", "The crystal lies 6 meV per atom above another structure of this formula, a measured one (COD 1008175) in space group Fdd2."]}, "run_times": {"this_property": ["Our DFT code, r²SCAN single point with Bader charges (64 atoms, 50 k-points): 83 s on 16 vCPUs (Intel Xeon)."]}}